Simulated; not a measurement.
{"formula": "NaSbO3", "space_group": "Pnma", "property": "orbital make-up of the electronic states", "method": {"name": "r²SCAN, with Löwdin's projections of the states", "program": "our DFT code", "known_error": "In our tests on 61 crystals, our DFT code and VASP agreed within 0.05 eV on a centre and 1 point on a share nine times in ten, but another choice of orbitals often changes a share by 10 to 60% of itself, and typically moves a centre by 0.1 eV, or by 0.3 for an early metal's d and 0.7 for a metal's p."}, "notes": ["Our DFT code projects the states on free atoms' orbitals, made orthogonal by Löwdin's method, and our own script averages over energy, so counts and shares are approximate.", "A shell's centre is the mean energy of the middle 80% of its filled states, over all its element's atoms, and its marks are the means around their 10% and 90% points. Its count includes its share of the bonds, so a formally empty shell has one too.", "What a shell has below the lowest energy that is counted, as in the 2s bands of N, O and F, is left out, so its count can be short.", "Energies are from the valence-band top, and states are counted down to −12 eV, or −17 for Sb 5s. A shell may have gaps between its marks, so its centre is a mean and needn't be a level. Weight in a distant band can pull a mark far out, and the centre too.", "The shares of the highest filled and the lowest empty state are means over any states that are degenerate with them. Those within 0.3 eV can differ, since a flatter band nearby can outweigh that state.", "The rest of the states lies in shells that aren't named, such as most elements' outer s, or in no orbital, as between the atoms. Most metals' empty p shells aren't projected on, so their neighbours' counts and shares take in part of that weight.", "These states are calculated without spin–orbit coupling, which would split Sb 5p.", "The remaining notes are on the crystal's structure and ground state.", "A real form can lie above another if it is made at high pressure or temperature. DFT can also misrank two forms, as r²SCAN puts rutile above anatase, and hcp Co above bcc.", "The gap in r²SCAN is typically 20 to 30% too narrow, by our tests."], "caution": "The crystal's structure or ground state is in some doubt; see the notes after the results.", "structure": {"cell": {"a": 5.462, "b": 7.677, "c": 5.388}, "sites": [["Na", "4c", 0.04, 0.25, 0.4912], ["Sb", "4a", 0, 0, 0], ["O", "4c", 0.4765, 0.25, 0.5882], ["O", "8d", 0.2052, 0.5454, 0.7027]], "relaxed_in": "r²SCAN", "starting_structure": "a measured one from the Crystallography Open Database"}, "values": {"filled_shells": {"Sb 5s": {"electrons_per_atom": 0.6, "centre_eV": -8.2, "lower_mark_eV": -10.0, "upper_mark_eV": -4.2}, "Sb 5p": {"electrons_per_atom": 1.1, "centre_eV": -4.77, "lower_mark_eV": -7.3, "upper_mark_eV": -2.3}, "O 2p": {"electrons_per_atom": 5.1, "centre_eV": -2.0, "lower_mark_eV": -5.9, "upper_mark_eV": -0.4}}, "shares_within_0.3_eV_of_the_valence_band_top_percent": {"O 2p": 98, "the rest": 1}, "shares_within_0.3_eV_of_the_conduction_band_bottom_percent": {"O 2p": 41, "Sb 5s": 35, "Sb 5p": 1, "the rest": 23}, "shares_of_the_highest_filled_state_percent": {"O 2p": 99, "the rest": 1}, "shares_of_the_lowest_empty_state_percent": {"O 2p": 42, "Sb 5s": 33, "the rest": 26}}, "ground_state": {"method": "r²SCAN", "program": "our DFT code", "energy_above_hull_meV_per_atom": 49, "magnetic_order": "none"}, "notes_on_the_results": {"notes": ["The remaining notes are on the crystal's structure and ground state.", "The crystal lies 49 meV per atom above another structure of this formula, a measured one (COD 9005220) in space group R-3."]}, "run_times": {"this_property": ["Our DFT code, r²SCAN single point with density of states (20 atoms, 100 k-points, 880-point k-mesh for the density of states): 26 s on 16 vCPUs (AMD EPYC)."]}}